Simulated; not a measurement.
{"formula": "GdY2Mg3ZnTl2", "space_group": "Amm2", "property": "Bader charges", "method": {"name": "r²SCAN, with Bader's analysis of the density", "program": "our DFT code", "known_error": "In our tests on over 100 crystals, our DFT code's and VASP's mean charges of an element differed by 0.01 e in the median, and by about 0.3 e at most, in perchlorates, where our DFT code's match a calculation with all the electrons."}, "notes": ["A Bader charge is not an oxidation state: in a salt it's usually smaller, and in an alloy it also counts how the atoms share the space.", "Our own script averages the atoms' charges, and gives any maximum of the density on a bond between two like atoms of a non-metal or metalloid to those atoms.", "Electrons between the atoms, as in an electride, count as an atom's unless the density has a maximum there.", "The values leave out spin–orbit coupling.", "The remaining notes are on the crystal's structure and ground state.", "r²SCAN can choose the wrong magnetic order in a metal."], "values": {"mean_charges_e": {"Gd": 1.36, "Y": 1.54, "Mg": 1.3, "Zn": -3.07, "Tl": -2.64}, "mean_basin_volumes_Å3": {"Gd": 21.5, "Y": 18.8, "Mg": 9.1, "Zn": 45.2, "Tl": 44.9}}, "structure": {"cell": {"a": 4.558, "b": 13.02, "c": 7.46}, "sites": [["Gd", "2a", 0, 0, 0], ["Y", "4d", 0, 0.2073, 0.3784], ["Mg", "2b", 0.5, 0, 0.3495], ["Mg", "4e", 0.5, 0.1173, 0.7024], ["Zn", "2a", 0, 0, 0.5826], ["Tl", "4e", 0.5, 0.1676, 0.0858]], "relaxed_in": "r²SCAN", "starting_structure": "a calculated one from the Open Quantum Materials Database"}, "ground_state": {"method": "r²SCAN", "program": "our DFT code", "energy_above_hull_meV_per_atom": 0, "magnetic_order": "antiferromagnetic"}, "run_times": {"this_property": ["Our DFT code, r²SCAN single point with Bader charges (18 atoms, 216 k-points, spin-polarised): 4.0 min on 16 vCPUs (Intel Xeon)."]}}